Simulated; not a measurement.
{"material": "amorphous SiO₂/largely crystalline HfO₂ with an oxide layer of 75% Gd and 25% In", "family": "dipole layers between amorphous silica and largely crystalline hafnia", "design": {"dopant": "Gd", "codopant": "In", "share": 25}, "added_cations_1e14_per_cm2": {"Gd": 5.44, "In": 1.81}, "method": "Learned potentials made this structure. NEP89 quenched the two films, and PET-MAD relaxed them, and then, with every mass set to 25 u, melted the middle of the stack at 5000 K, held it at 3200 K for 4.5 ps, cooled it to 1400 K in 9 ps and then to 100 K, and relaxed it. r²SCAN in VASP at 420 eV (PAW, Γ point, dipole correction) then relaxed it for up to 12 steps, towards 0.12 eV/Å. Atoms tagged 0 stayed where the potentials put them, and those tagged 2 moved as one body. A threshold shift is the vacuum step of a blank, which is the same stack with a layer of HfO₂, less this stack's. The learned potential is poor for open 4f shells, so it melted Y in place of Gd, and only the DFT relaxation tells the two apart. There Gd is trivalent, with its 4f electrons held in the core, so their levels are left out of the gap. Our DFT code has no PAW file of Eu, Gd or Yb with 4f in the core, so VASP calculated these cells. The undoped ones are our DFT code's.", "check_against_measurements": "This method missed its check: for six elements, differences between mean shifts were 0.32 V off, where 0.25 was allowed and predicting no change gives 0.44. That supports a large change's direction, and not its size. The other quantities are unchecked. Measured with Gd alone, in other stacks: about −0.35 V from a cap of unknown dose, though +0.11 V without the gate's silicon overlayer (Caraveo-Frescas et al., Applied Physics Letters, 2012). No measured shift was compared for In.", "limits": "There is no silicon channel, gate metal or fixed charge, and the layer was put at the interface by hand. The potentials have no explicit long-range electrostatics. PET-MAD's energies favour large dipoles more than r²SCAN's do, so it probably exaggerates differences between layers. The slab's free faces can set its gap. The melt's height is fixed by an assumed volume for each oxide, which the added thickness mostly repeats.", "note": "This is one small glass. Its step scatters from glass to glass by 0.6 to 1.2 V, depending on the layer, so only the mean of many is a prediction. A state's shares are of its weight inside VASP's PAW spheres, and another division would give other shares.", "zero_of_the_shifts": "The blank only adds HfO₂ to HfO₂, which should shift nothing, yet its vacuum step lies 0.26 ± 0.05 V from that of the stack with no layer, for an unknown cause. So the zero of these shifts is unsure by about that much, and those from the blank were mostly more negative than the measured ones.", "threshold_shift_of_all_cells_V": {"mean": -0.324, "standard_error": 0.075, "cells": 127, "mean_from_the_stack_with_no_layer": -0.064}, "r2SCAN": {"vacuum_step_hafnia_less_silica_eV": -0.824, "slab_gap_eV": 3.584, "highest_filled_state_shares": {"Si": 0.0, "O": 0.9, "Hf": 0.09, "Gd": 0.01, "In": 0.0}, "lowest_empty_state_shares": {"Si": 0.05, "O": 0.45, "Hf": 0.04, "Gd": 0.04, "In": 0.42}, "threshold_shift_V": -0.971, "largest_force_left_eV_per_angstrom": 0.625, "dopants": {"Gd": {"effective_coordination_number": 5.58, "oxygen_bond_angstrom": 2.317, "share_of_its_oxygens_on_Si": 0.2, "share_of_its_oxygens_on_Hf": 0.84}, "In": {"effective_coordination_number": 5.04, "oxygen_bond_angstrom": 2.118, "share_of_its_oxygens_on_Si": 0.45, "share_of_its_oxygens_on_Hf": 0.64}}, "Si_O_Si_bridges": 44, "oxygens_on_one_Si": 8, "O_O_bonds": 0}, "structure_from_the_learned_potentials": {"cell_angstrom": [10.5, 10.5, 29.0], "elements": "Si O O Si O O Si O O O O O O O O O O O Si Si O Si O O O O Si Si O O Si O O Si Si O Si O Si Si O O O O Si Si O O O O O O O Si Si O O O Si Si Si O O Si O O O Si O O O Si O O O O Hf O O O O Hf O O O O Hf O O O O O O Hf O Hf O O Hf O O O O Hf Hf Hf Hf Hf O Hf Hf Hf Hf O Hf Hf Hf O Hf O O O O Hf O Hf O O O O O O O O O O Hf O O Hf O Hf O O Gd O O Gd O O O Gd Gd In Gd O O O O O O In Gd O", "tags": "00100110100011011001000010011011101100100111100001101101110010010111010111121121111211222212122221221222112121112122112211122111221212221122211211111111111111111111", "positions_angstrom": [[9.808, 4.388, 6.066], [6.827, 3.411, 7.859], [9.808, 2.413, 19.412], [0.954, 9.727, 6.513], [6.502, 7.398, 5.517], [5.012, 6.664, 9.897], [3.0, 4.503, 9.211], [2.878, 5.903, 8.422], [8.404, 7.763, 9.805], [0.759, 0.532, 5.527], [5.803, 4.938, 6.069], [9.678, 7.114, 7.521], [8.857, 3.426, 15.997], [4.407, 10.153, 11.209], [9.866, 4.404, 7.68], [3.304, 8.422, 9.441], [0.416, 7.207, 11.926], [4.779, 7.23, 7.354], [6.358, 0.833, 6.501], [8.784, 0.417, 11.253], [8.28, 4.0, 5.671], [10.03, 7.358, 5.958], [0.396, 3.266, 5.573], [7.738, 0.859, 7.4], [3.313, 4.118, 13.299], [0.888, 8.255, 5.832], [6.811, 3.658, 6.263], [0.568, 8.835, 12.096], [1.63, 9.528, 11.065], [4.859, 0.7, 7.217], [10.495, 4.261, 9.147], [3.329, 8.03, 12.289], [3.902, 2.075, 11.728], [3.263, 0.778, 7.651], [5.799, 3.3, 9.13], [2.792, 1.731, 14.18], [3.914, 7.117, 8.697], [10.159, 9.804, 7.535], [2.819, 2.638, 12.84], [6.037, 6.415, 6.712], [4.265, 3.652, 8.678], [6.094, 4.334, 10.354], [5.678, 1.794, 9.8], [1.569, 3.839, 9.05], [4.974, 5.399, 10.918], [0.844, 1.93, 6.378], [7.196, 6.24, 7.871], [6.655, 10.052, 5.52], [10.175, 5.834, 5.391], [3.445, 4.812, 10.744], [10.21, 5.611, 10.009], [2.39, 1.992, 6.941], [8.504, 6.315, 12.198], [4.323, 1.162, 10.461], [7.415, 8.677, 5.914], [9.574, 9.514, 11.769], [9.957, 3.073, 10.112], [3.241, 0.952, 9.273], [9.21, 0.554, 8.047], [8.287, 7.394, 8.289], [10.363, 2.951, 11.681], [6.299, 2.237, 5.656], [8.869, 8.301, 5.27], [3.167, 8.932, 11.006], [10.222, 1.77, 7.578], [10.223, 4.442, 12.332], [7.255, 0.042, 11.634], [4.544, 5.049, 13.819], [7.6, 8.695, 7.556], [9.026, 0.497, 9.658], [2.43, 9.941, 7.181], [9.932, 5.905, 11.608], [4.172, 2.752, 18.355], [2.585, 7.556, 16.772], [6.265, 5.357, 20.091], [6.293, 8.863, 23.719], [5.691, 4.103, 18.543], [3.235, 8.178, 19.547], [2.795, 8.865, 23.721], [9.679, 5.134, 20.037], [4.987, 8.082, 17.596], [0.798, 0.781, 19.249], [1.11, 9.475, 18.225], [4.539, 6.46, 21.716], [4.738, 9.044, 14.471], [9.232, 7.556, 18.482], [4.538, 2.462, 23.293], [9.791, 6.424, 23.678], [1.041, 9.184, 21.908], [2.791, 3.61, 23.73], [6.335, 2.913, 16.848], [6.289, 1.169, 23.664], [3.909, 5.381, 18.951], [2.792, 10.3, 22.187], [1.034, 1.214, 21.708], [6.293, 10.3, 22.191], [4.537, 1.209, 21.707], [4.859, 0.108, 17.908], [9.792, 10.304, 22.194], [9.793, 8.867, 23.725], [0.032, 7.607, 15.875], [4.542, 9.182, 21.902], [8.042, 1.213, 21.711], [4.543, 7.716, 23.297], [3.209, 5.568, 17.011], [8.131, 1.426, 19.703], [1.039, 2.462, 23.298], [5.789, 10.176, 13.232], [6.286, 3.611, 23.72], [0.539, 7.516, 17.696], [8.168, 6.29, 19.551], [7.229, 4.668, 15.975], [8.044, 7.716, 23.298], [2.803, 0.432, 19.772], [6.29, 5.05, 22.196], [2.79, 5.051, 22.203], [4.783, 7.046, 19.669], [7.141, 8.718, 13.451], [1.042, 7.718, 23.302], [9.789, 1.171, 23.668], [4.019, 6.27, 14.82], [9.508, 0.179, 15.248], [5.434, 5.424, 16.955], [9.791, 5.054, 22.204], [8.045, 6.462, 21.715], [3.192, 9.295, 17.836], [7.521, 6.52, 15.307], [6.327, 0.006, 20.062], [8.042, 3.936, 21.91], [8.045, 9.185, 21.905], [6.659, 7.869, 19.508], [2.792, 6.423, 23.674], [7.19, 9.134, 16.297], [2.787, 1.169, 23.658], [1.04, 3.937, 21.916], [6.294, 6.42, 23.668], [6.572, 9.416, 18.195], [9.655, 10.455, 20.087], [4.537, 3.933, 21.905], [8.04, 2.464, 23.297], [9.789, 3.613, 23.73], [4.694, 1.294, 19.575], [2.976, 3.904, 16.113], [1.037, 6.465, 21.72], [7.855, 1.374, 15.921], [7.835, 0.559, 17.944], [6.417, 2.579, 19.725], [1.057, 0.86, 15.496], [7.851, 4.922, 17.997], [1.377, 2.533, 12.09], [6.106, 1.092, 14.497], [10.106, 3.969, 17.962], [2.685, 8.259, 14.522], [7.773, 8.111, 11.623], [8.883, 8.556, 14.994], [5.641, 4.125, 14.589], [1.189, 5.55, 17.751], [5.232, 5.718, 12.474], [0.873, 9.184, 13.636], [2.657, 10.075, 15.997], [0.882, 1.774, 17.492], [5.775, 7.588, 15.622], [4.41, 2.37, 15.884], [9.392, 1.684, 12.101]]}, "structure_after_r2SCAN": {"cell_angstrom": [10.5, 10.5, 29.0], "elements": "Si O O Si O O Si O O O O O O O O O O O Si Si O Si O O O O Si Si O O Si O O Si Si O Si O Si Si O O O O Si Si O O O O O O O Si Si O O O Si Si Si O O Si O O O Si O O O Si O O O O Hf O O O O Hf O O O O Hf O O O O O O Hf O Hf O O Hf O O O O Hf Hf Hf Hf Hf O Hf Hf Hf Hf O Hf Hf Hf O Hf O O O O Hf O Hf O O O O O O O O O O Hf O O Hf O Hf O O Gd O O Gd O O O Gd Gd In Gd O O O O O O In Gd O", "tags": "00100110100011011001000010011011101100100111100001101101110010010111010111121121111211222212122221221222112121112122112211122111221212221122211211111111111111111111", "positions_angstrom": [[9.808, 4.388, 6.066], [6.827, 3.411, 7.859], [9.671, 1.699, 19.224], [0.954, 9.727, 6.513], [6.502, 7.398, 5.517], [4.944, 6.663, 9.956], [2.966, 4.477, 9.176], [2.878, 5.903, 8.422], [8.491, 7.59, 9.816], [0.759, 0.532, 5.527], [5.803, 4.938, 6.069], [9.678, 7.114, 7.521], [8.614, 2.572, 15.669], [4.553, 10.116, 11.002], [9.866, 4.404, 7.68], [3.301, 8.44, 9.356], [0.804, 7.191, 11.886], [4.779, 7.23, 7.354], [6.358, 0.833, 6.501], [8.8, 0.347, 11.248], [8.28, 4.0, 5.671], [10.03, 7.358, 5.958], [0.396, 3.266, 5.573], [7.738, 0.859, 7.4], [3.057, 3.774, 13.241], [0.888, 8.255, 5.832], [6.811, 3.658, 6.263], [0.707, 8.852, 12.039], [1.766, 9.553, 11.019], [4.859, 0.7, 7.217], [10.488, 4.282, 9.15], [3.674, 8.26, 12.262], [3.816, 1.951, 11.657], [3.263, 0.778, 7.651], [5.806, 3.326, 9.132], [2.514, 1.236, 13.963], [3.914, 7.117, 8.697], [10.159, 9.804, 7.535], [2.644, 2.291, 12.753], [6.037, 6.415, 6.712], [4.265, 3.652, 8.678], [6.056, 4.364, 10.362], [5.734, 1.822, 9.79], [1.541, 3.803, 8.999], [4.88, 5.359, 10.943], [0.844, 1.93, 6.378], [7.196, 6.24, 7.871], [6.655, 10.052, 5.52], [10.175, 5.834, 5.391], [3.361, 4.776, 10.718], [10.336, 5.637, 10.055], [2.39, 1.992, 6.941], [8.933, 6.644, 12.459], [4.393, 1.149, 10.41], [7.415, 8.677, 5.914], [9.736, 9.499, 11.685], [9.844, 3.129, 10.087], [3.268, 0.968, 9.252], [9.21, 0.554, 8.047], [8.287, 7.394, 8.289], [10.273, 2.925, 11.641], [6.299, 2.237, 5.656], [8.869, 8.301, 5.27], [3.29, 9.011, 10.884], [10.222, 1.77, 7.578], [10.286, 4.433, 12.32], [7.343, -0.2, 11.638], [4.371, 4.566, 13.743], [7.6, 8.695, 7.556], [9.035, 0.481, 9.649], [2.43, 9.941, 7.181], [10.181, 5.963, 11.666], [3.933, 2.059, 18.311], [2.454, 6.947, 16.749], [6.137, 4.612, 19.8], [6.186, 8.099, 23.436], [5.48, 3.359, 18.271], [3.138, 7.492, 19.487], [2.688, 8.101, 23.438], [9.569, 4.42, 19.742], [4.817, 7.456, 17.572], [0.634, 0.08, 19.037], [0.922, 8.735, 18.082], [4.433, 5.696, 21.434], [4.526, 8.264, 14.718], [9.017, 6.664, 17.925], [4.431, 1.698, 23.01], [9.684, 5.66, 23.395], [0.935, 8.42, 21.625], [2.685, 2.847, 23.448], [5.982, 2.226, 16.562], [6.182, 0.405, 23.381], [3.724, 4.699, 18.696], [2.685, 9.536, 21.905], [0.927, 0.45, 21.425], [6.187, 9.536, 21.908], [4.431, 0.445, 21.425], [4.739, -0.532, 17.68], [9.686, 9.54, 21.911], [9.686, 8.103, 23.443], [0.188, 7.191, 15.455], [4.436, 8.418, 21.619], [7.935, 0.449, 21.429], [4.436, 6.952, 23.015], [2.999, 4.841, 16.794], [8.002, 0.715, 19.448], [0.932, 1.698, 23.015], [5.232, 9.304, 13.243], [6.18, 2.847, 23.438], [0.381, 6.861, 17.36], [8.024, 5.496, 19.227], [7.033, 3.855, 15.71], [7.938, 6.952, 23.016], [2.677, -0.314, 19.492], [6.183, 4.287, 21.914], [2.683, 4.287, 21.921], [4.68, 6.325, 19.415], [6.793, 8.163, 13.283], [0.935, 6.954, 23.02], [9.683, 0.408, 23.386], [3.745, 5.628, 14.859], [9.204, -0.647, 14.956], [5.349, 4.84, 16.806], [9.685, 4.29, 21.922], [7.938, 5.698, 21.433], [3.03, 8.642, 17.824], [7.402, 5.75, 15.164], [6.228, -0.723, 19.821], [7.936, 3.172, 21.628], [7.939, 8.421, 21.623], [6.609, 7.115, 19.268], [2.685, 5.659, 23.391], [7.01, 8.36, 16.121], [2.681, 0.405, 23.376], [0.934, 3.174, 21.633], [6.188, 5.656, 23.386], [6.459, 8.709, 18.011], [9.509, 9.726, 19.806], [4.43, 3.169, 21.623], [7.933, 1.701, 23.015], [9.682, 2.849, 23.447], [4.592, 0.584, 19.37], [2.941, 3.127, 16.034], [0.931, 5.701, 21.437], [7.504, 0.532, 15.587], [7.672, -0.128, 17.687], [6.288, 1.85, 19.424], [0.72, 0.207, 15.194], [7.715, 4.076, 17.739], [1.248, 2.334, 11.914], [5.536, 0.336, 14.409], [9.945, 3.201, 17.657], [2.402, 7.693, 14.589], [7.786, 8.176, 11.529], [8.626, 7.607, 14.747], [5.584, 3.665, 14.265], [0.98, 4.882, 17.339], [4.984, 5.533, 12.534], [1.091, 9.185, 13.545], [2.511, 9.629, 15.997], [0.656, 1.077, 17.275], [5.603, 6.736, 15.673], [3.964, 1.185, 15.938], [9.259, 1.693, 12.074]]}, "run_times": ["melt and quench of 2 cells with the learned potential PET-MAD, 64 runs (164 atoms): 2,525 to 8,018 s each on 4 vCPUs (AMD EPYC, Intel Xeon).", "r²SCAN relaxation in VASP, 128 runs (164 atoms): 1,011 to 12,956 s each on 16 vCPUs (AMD EPYC, Intel Xeon).", "HSE06 single point in VASP, 4 runs (164 atoms): 1,352 to 2,880 s each on 16 vCPUs (AMD EPYC)."]}